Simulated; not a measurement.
{"material": "CuAu(101) on VB(111) (CrB structure)", "family": "metal films on borides", "design": {"metal": "CuAu(101)", "substrate": "VB(111)"}, "interface": "CuAu(101) on VB(111) (CrB structure)", "metal_structure": "L1₀", "model": "A clean film on a clean face, at 0 K. It is strained to a common cell with at least six of its atoms to a layer, and never to a smaller one or a multiple of that, even where the two lattices match, so it usually meets the face at many different sites. The work of adhesion is the work to part them, or twice the metal's surface energy if that is less. The contact angle follows from it by the Young–Dupré equation.", "method": "r²SCAN+rVV10 with PAW at 450 eV, in the DFT code. The learned potential PET-MAD searched for the face's reconstruction and the film's placing, and DFT relaxed the lowest that it found, with the ceramic's lower half held and the film's outer layers rigid. There is no dipole correction. Each material's crystal and surface energy, and an insulator's band edges, were calculated once beforehand, and aren't among this design's timed runs.", "check_against_measurements": {"summary": "The work of adhesion was compared with published wetting, mostly read at second hand (Samsonov 1973, Passerone 2006 and 2007, and others). Nearly all is of liquid drops, whose works were divided by 0.78, the median ratio of the liquids' measured tensions to the calculated surface energies. On 18 pairs, changes were 1.21 J/m² off, against 1.36 for predicting none. All 18 were calculated to wet fully, though 13 were measured at over 90°, perhaps on oxidised faces. Each value is then twice the metal's surface energy, whatever the substrate. With one disputed pair, Cu on TiB₂, the method is no better than predicting no change. The height is unchecked. Those pairs are all on TiB₂, ZrB₂ and HfB₂, so the other borides are unchecked, as are films of Sb, Bi and compounds.", "properties": {"work of adhesion": {"bar": "missed, with an error in a change of 1.21 J/m² where at most 0.45 was allowed, and 55% of signs right where 80% were needed", "least_change_taken_as_resolved": "1.3 J/m²"}}}, "known_limit": "The work to part is the strained film's, while the metal's surface energy is the unstrained one. The contact angle, the cap on the work of adhesion and any interface energy therefore mix the two, and may be biased where the strain changes the film's area by over 5%, as it does in this cell. The size of that bias wasn't calculated.", "warnings": ["The film is perfectly ordered, and none of its elements is let gather at a face. Its contact angle is only formal."], "work_of_adhesion_J_per_m2": 2.81, "work_to_part_J_per_m2": 2.9, "work_to_part_before_sides_relax_J_per_m2": 3.39, "work_to_part_by_PET_MAD_J_per_m2": 2.35, "given_back_as_sides_relax_J_per_m2": {"film": 0.38, "ceramic": 0.11}, "contact_angle_degrees": 0, "metal_surface_energy_J_per_m2": 1.41, "ceramic_surface_energy_mean_of_both_faces_J_per_m2": 3.82, "first_layer_above_highest_ceramic_atom_angstrom": 1.87, "first_layer_to_nearest_ceramic_atom": {"Au–B": {"least_angstrom": 2.34, "mean_angstrom": 2.67, "film_atoms": 6, "film_atoms_near_the_least": 4, "near_means_within_angstrom": 0.35}, "Au–V": {"least_angstrom": 2.71, "mean_angstrom": 2.79, "film_atoms": 6, "film_atoms_near_the_least": 6, "near_means_within_angstrom": 0.35}, "Cu–B": {"least_angstrom": 1.99, "mean_angstrom": 2.31, "film_atoms": 6, "film_atoms_near_the_least": 4, "near_means_within_angstrom": 0.35}, "Cu–V": {"least_angstrom": 2.44, "mean_angstrom": 2.58, "film_atoms": 6, "film_atoms_near_the_least": 6, "near_means_within_angstrom": 0.35}}, "in_the_top_angstrom_of_a_cell_of_the_bare_face": "2 B and 2 V", "area_angstrom2": 69.9, "film_principal_strains": [-0.0416, -0.058], "angle_as_laid_between_film_shortest_in_plane_bond_and_face_shortest_repeat_degrees": 42.8, "k_mesh": [6, 2, 1], "crystals": ["VB is indexed in Cmcm, with a = 3.025 Å, b = 7.993 Å, c = 2.954 Å, as DFT relaxed it. It started from the Crystallography Open Database's entry 2107291, which PET-MAD relaxed first.", "CuAu is indexed in P4/mmm, with a = 2.845 Å, c = 3.533 Å, as DFT relaxed it. It started from the Crystallography Open Database's entry 9004223, which PET-MAD relaxed first."], "structure_relaxed_by_PET_MAD": {"cell_angstrom": [[-4.273, 0.0, 0.0], [-0.009, -16.362, 0.0], [0.0, 0.0, 28.924]], "elements": ["B", "B", "B", "B", "V", "V", "V", "V", "V", "V", "V", "V", "B", "B", "B", "B", "B", "B", "B", "B", "V", "V", "V", "V", "V", "V", "V", "V", "B", "B", "B", "B", "B", "B", "B", "B", "V", "V", "V", "V", "V", "V", "V", "V", "B", "B", "B", "B", "B", "B", "B", "B", "V", "V", "V", "V", "V", "V", "V", "V", "B", "B", "B", "B", "B", "B", "B", "B", "V", "V", "V", "V", "V", "V", "V", "V", "B", "B", "B", "B", "Cu", "Cu", "Cu", "Cu", "Cu", "Cu", "Au", "Au", "Au", "Au", "Au", "Au", "Cu", "Cu", "Cu", "Cu", "Cu", "Cu", "Au", "Au", "Au", "Au", "Au", "Au", "Cu", "Cu", "Cu", "Cu", "Cu", "Cu", "Au", "Au", "Au", "Au", "Au", "Au", "Cu", "Cu", "Cu", "Cu", "Cu", "Cu", "Au", "Au", "Au", "Au", "Au", "Au"], "positions_angstrom": [[-2.111, -8.653, 5.5], [-1.04, -4.562, 5.5], [-4.243, -0.472, 5.5], [-3.181, -12.743, 5.5], [-3.236, -10.585, 5.672], [-2.165, -6.495, 5.672], [-1.094, -2.404, 5.672], [-0.033, -14.676, 5.672], [-1.031, -12.21, 6.098], [-4.233, -8.119, 6.098], [-3.163, -4.029, 6.098], [-2.101, -16.3, 6.098], [-1.143, -9.995, 6.079], [-0.072, -5.905, 6.079], [-3.275, -1.814, 6.079], [-2.213, -14.086, 6.079], [-2.063, -10.811, 7.49], [-0.992, -6.721, 7.49], [-4.195, -2.63, 7.49], [-3.134, -14.902, 7.49], [-2.174, -8.605, 7.68], [-1.103, -4.514, 7.68], [-0.032, -0.424, 7.68], [-3.244, -12.695, 7.68], [-4.242, -10.249, 8.067], [-3.171, -6.159, 8.067], [-2.1, -2.068, 8.067], [-1.039, -14.34, 8.067], [-1.138, -12.125, 8.267], [-0.067, -8.035, 8.267], [-3.27, -3.944, 8.267], [-2.208, -16.216, 8.267], [-1.005, -8.857, 9.541], [-4.208, -4.767, 9.541], [-3.137, -0.676, 9.541], [-2.076, -12.948, 9.541], [-2.175, -10.736, 9.714], [-1.104, -6.646, 9.714], [-0.034, -2.555, 9.714], [-3.246, -14.827, 9.714], [-3.176, -8.286, 10.14], [-2.098, -4.202, 10.134], [-1.021, -0.113, 10.118], [-4.24, -12.374, 10.139], [-0.07, -10.169, 10.311], [-3.269, -6.08, 10.306], [-2.193, -1.996, 10.294], [-1.132, -14.26, 10.291], [-1.016, -10.991, 11.606], [-4.224, -6.89, 11.604], [-3.125, -2.809, 11.6], [-2.052, -15.089, 11.578], [-1.129, -8.774, 11.776], [-0.023, -4.687, 11.786], [-3.204, -0.609, 11.774], [-2.161, -12.88, 11.782], [-3.191, -10.422, 12.213], [-2.113, -6.328, 12.206], [-1.012, -2.253, 12.166], [-4.212, -14.521, 12.147], [-3.301, -8.206, 12.361], [-2.195, -4.123, 12.362], [-1.094, -0.05, 12.33], [-0.058, -12.3, 12.384], [-4.262, -9.041, 13.644], [-3.108, -4.943, 13.696], [-1.991, -0.866, 13.665], [-0.965, -13.155, 13.659], [-1.168, -10.924, 13.813], [-0.044, -6.816, 13.824], [-3.213, -2.731, 13.822], [-2.109, -15.051, 13.756], [-2.198, -8.446, 14.184], [-1.011, -4.357, 14.179], [-4.164, -0.322, 14.157], [-3.142, -12.598, 14.252], [-3.343, -10.372, 14.44], [-2.139, -6.249, 14.44], [-1.072, -2.182, 14.333], [0.043, -14.534, 14.257], [-5.303, -0.05, 16.491], [-5.217, -2.828, 16.321], [-5.11, -5.77, 16.288], [-4.557, -8.799, 15.674], [-4.66, -11.257, 16.192], [-5.222, -13.607, 15.718], [-7.386, -1.467, 16.494], [-7.307, -4.283, 16.242], [-7.188, -7.094, 16.544], [-6.705, -9.798, 16.62], [-6.941, -12.466, 17.004], [-7.429, -15.039, 16.314], [-6.936, -0.144, 18.789], [-6.938, -2.916, 18.817], [-6.934, -5.607, 18.877], [-6.912, -8.337, 18.94], [-6.915, -10.987, 19.086], [-6.946, -13.87, 19.068], [-4.804, -1.537, 18.841], [-4.8, -4.262, 18.613], [-4.785, -6.98, 18.721], [-4.747, -9.689, 18.608], [-4.778, -12.42, 18.836], [-4.801, -15.15, 18.764], [-4.315, -0.152, 21.208], [-4.316, -2.879, 21.208], [-4.318, -5.606, 21.208], [-4.319, -8.333, 21.208], [-4.321, -11.06, 21.208], [-4.322, -13.787, 21.208], [-6.452, -1.515, 21.208], [-6.454, -4.242, 21.208], [-6.455, -6.969, 21.208], [-6.457, -9.696, 21.208], [-6.458, -12.423, 21.208], [-6.46, -15.15, 21.208], [-5.996, -0.152, 23.424], [-5.997, -2.879, 23.424], [-5.999, -5.606, 23.424], [-6.0, -8.333, 23.424], [-6.002, -11.06, 23.424], [-6.004, -13.787, 23.424], [-3.86, -1.515, 23.424], [-3.862, -4.242, 23.424], [-3.863, -6.969, 23.424], [-3.865, -9.696, 23.424], [-3.866, -12.423, 23.424], [-3.868, -15.15, 23.424]]}, "structure_relaxed_by_DFT": {"cell_angstrom": [[-4.273, 0.0, 0.0], [-0.009, -16.362, 0.0], [0.0, 0.0, 28.924]], "elements": ["B", "B", "B", "B", "V", "V", "V", "V", "V", "V", "V", "V", "B", "B", "B", "B", "B", "B", "B", "B", "V", "V", "V", "V", "V", "V", "V", "V", "B", "B", "B", "B", "B", "B", "B", "B", "V", "V", "V", "V", "V", "V", "V", "V", "B", "B", "B", "B", "B", "B", "B", "B", "V", "V", "V", "V", "V", "V", "V", "V", "B", "B", "B", "B", "B", "B", "B", "B", "V", "V", "V", "V", "V", "V", "V", "V", "B", "B", "B", "B", "Cu", "Cu", "Cu", "Cu", "Cu", "Cu", "Au", "Au", "Au", "Au", "Au", "Au", "Cu", "Cu", "Cu", "Cu", "Cu", "Cu", "Au", "Au", "Au", "Au", "Au", "Au", "Cu", "Cu", "Cu", "Cu", "Cu", "Cu", "Au", "Au", "Au", "Au", "Au", "Au", "Cu", "Cu", "Cu", "Cu", "Cu", "Cu", "Au", "Au", "Au", "Au", "Au", "Au"], "positions_angstrom": [[-2.111, -8.653, 5.5], [-1.04, -4.562, 5.5], [-4.243, -0.472, 5.5], [-3.181, -12.743, 5.5], [-3.236, -10.585, 5.672], [-2.165, -6.495, 5.672], [-1.094, -2.404, 5.672], [-0.033, -14.676, 5.672], [-1.031, -12.21, 6.098], [-4.233, -8.119, 6.098], [-3.163, -4.029, 6.098], [-2.101, -16.3, 6.098], [-1.143, -9.995, 6.079], [-0.072, -5.905, 6.079], [-3.275, -1.814, 6.079], [-2.213, -14.086, 6.079], [-2.063, -10.811, 7.49], [-0.992, -6.721, 7.49], [-4.195, -2.63, 7.49], [-3.134, -14.902, 7.49], [-2.174, -8.605, 7.68], [-1.103, -4.514, 7.68], [-0.032, -0.424, 7.68], [-3.244, -12.695, 7.68], [-4.242, -10.249, 8.067], [-3.171, -6.159, 8.067], [-2.1, -2.068, 8.067], [-1.039, -14.34, 8.067], [-1.138, -12.125, 8.267], [-0.067, -8.035, 8.267], [-3.27, -3.944, 8.267], [-2.208, -16.216, 8.267], [-1.005, -8.857, 9.541], [-4.208, -4.767, 9.541], [-3.137, -0.676, 9.541], [-2.076, -12.948, 9.541], [-2.175, -10.736, 9.714], [-1.104, -6.646, 9.714], [-0.034, -2.555, 9.714], [-3.246, -14.827, 9.714], [-3.176, -8.282, 10.133], [-2.096, -4.196, 10.13], [-1.019, -0.105, 10.113], [-4.239, -12.37, 10.134], [-0.071, -10.166, 10.311], [-3.268, -6.075, 10.307], [-2.191, -1.988, 10.296], [-1.13, -14.255, 10.294], [-1.018, -10.99, 11.588], [-4.223, -6.889, 11.585], [-3.121, -2.807, 11.586], [-2.049, -15.087, 11.567], [-1.134, -8.769, 11.768], [-0.022, -4.683, 11.772], [-3.204, -0.601, 11.763], [-2.164, -12.87, 11.776], [-3.202, -10.414, 12.201], [-2.111, -6.321, 12.192], [-1.007, -2.24, 12.152], [-4.212, -14.51, 12.147], [-3.307, -8.203, 12.337], [-2.192, -4.116, 12.35], [-1.093, -0.038, 12.324], [-0.065, -12.298, 12.371], [-4.274, -9.023, 13.654], [-3.104, -4.936, 13.698], [-1.997, -0.851, 13.661], [-0.963, -13.139, 13.677], [-1.173, -10.91, 13.761], [-0.032, -6.806, 13.775], [-3.211, -2.719, 13.784], [-2.104, -15.025, 13.734], [-2.197, -8.434, 14.156], [-0.99, -4.338, 14.166], [-4.165, -0.299, 14.176], [-3.131, -12.567, 14.238], [-3.354, -10.344, 14.435], [-2.113, -6.243, 14.438], [-1.068, -2.167, 14.329], [0.059, -14.514, 14.271], [-5.239, -0.068, 16.548], [-5.14, -2.818, 16.287], [-5.032, -5.777, 16.248], [-4.608, -8.695, 15.704], [-4.707, -11.217, 16.136], [-5.163, -13.615, 15.771], [-7.312, -1.48, 16.45], [-7.239, -4.273, 16.225], [-7.109, -7.086, 16.532], [-6.76, -9.815, 16.547], [-6.993, -12.473, 16.918], [-7.378, -15.068, 16.336], [-6.935, -0.163, 18.722], [-6.94, -2.938, 18.77], [-6.936, -5.607, 18.826], [-6.919, -8.35, 18.877], [-6.934, -10.988, 19.007], [-6.955, -13.874, 18.976], [-4.801, -1.558, 18.78], [-4.803, -4.274, 18.507], [-4.785, -6.984, 18.667], [-4.76, -9.695, 18.497], [-4.803, -12.426, 18.754], [-4.801, -15.163, 18.783], [-4.313, -0.158, 21.118], [-4.315, -2.885, 21.118], [-4.316, -5.612, 21.118], [-4.318, -8.339, 21.118], [-4.32, -11.066, 21.118], [-4.321, -13.793, 21.118], [-6.451, -1.521, 21.118], [-6.452, -4.248, 21.118], [-6.454, -6.975, 21.118], [-6.455, -9.702, 21.118], [-6.457, -12.429, 21.118], [-6.458, -15.156, 21.118], [-5.994, -0.158, 23.334], [-5.996, -2.885, 23.334], [-5.998, -5.612, 23.334], [-5.999, -8.339, 23.334], [-6.001, -11.066, 23.334], [-6.002, -13.793, 23.334], [-3.859, -1.521, 23.334], [-3.86, -4.248, 23.334], [-3.862, -6.975, 23.334], [-3.863, -9.702, 23.334], [-3.865, -12.429, 23.334], [-3.866, -15.156, 23.334]]}, "work_of_adhesion_is_capped": "The calculated work to part is larger than the metal's own work of cohesion, so the work of adhesion is the latter. The work to part is the interface's, and a margin of under about 0.1 J/m² doesn't settle which would break first.", "run_times": ["search of a film's placings with PET-MAD (128 atoms): 110 s on 16 vCPUs (AMD EPYC).", "r²SCAN+rVV10 relaxation of a slab, 5 runs (48 to 128 atoms): 42 to 647 s each on 16 vCPUs (AMD EPYC, Intel Xeon)."]}